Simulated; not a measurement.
{"formula": "NaZn2InCl6", "space_group": "C2/c", "property": "Bader charges", "method": {"name": "r²SCAN+rVV10, with Bader's analysis of the density", "program": "our DFT code", "known_error": "In our tests on over 100 crystals, our DFT code's and VASP's mean charges of an element differed by 0.01 e in the median, and by about 0.3 e at most, in perchlorates, where our DFT code's match a calculation with all the electrons."}, "notes": ["A Bader charge is not an oxidation state: in a salt it's usually smaller, and in an alloy it also counts how the atoms share the space.", "Our own script averages the atoms' charges, and gives any maximum of the density on a bond between two like atoms of a non-metal or metalloid to those atoms.", "The remaining notes are on the crystal's structure and ground state.", "The gap of a halide in r²SCAN+rVV10 is typically 25 to 35% too narrow, by our tests."], "structure": {"cell": {"a": 12.982, "b": 12.929, "c": 6.452, "beta": 96.49}, "sites": [["Na", "4e", 0, 0.2086, 0.25], ["Zn", "8f", 0.2008, 0.0869, 0.7888], ["In", "4e", 0, 0.5965, 0.25], ["Cl", "8f", 0.1175, 0.2176, 0.6235], ["Cl", "8f", 0.1281, 0.3872, 0.1875], ["Cl", "8f", 0.1522, 0.0682, 0.123]], "relaxed_in": "r²SCAN+rVV10", "starting_structure": "a calculated one from the Alexandria database"}, "values": {"mean_charges_e": {"Na": 0.89, "Zn": 1.19, "In": 0.81, "Cl": -0.68}, "mean_basin_volumes_Å3": {"Na": 9.7, "Zn": 12.8, "In": 29.8, "Cl": 33.7}}, "ground_state": {"method": "r²SCAN+rVV10", "program": "our DFT code", "energy_above_hull_meV_per_atom": 41, "magnetic_order": "none"}, "run_times": {"this_property": ["Our DFT code, r²SCAN+rVV10 single point with Bader charges (20 atoms, 75 k-points): 18 s on 16 vCPUs (Intel Xeon)."]}}